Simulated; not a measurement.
{"formula": "Ba2InGaO5", "space_group": "Imma", "property": "point defect", "of": {"defect": "Sn on In's site"}, "method": {"name": "HSE06 supercell at one k-point, with the atoms held where r²SCAN left them after a search in PBEsol, and corrected for its size", "program": "VASP 6.6.1, with our DFT code for the band gap and the permittivities, and pydefect 0.10.1 for the correction", "known_error": "Twenty donors' levels were 0.13 eV from measured ones on average, but the eight deeper than 0.1 eV were 0.3 off and the worst 1.2."}, "notes": ["Charges from +1 to −1 were calculated, in a supercell of 90 atoms whose images lie 12.2 Å apart. There, at one mean-value k-point, away from Γ, VASP relaxed eleven defect structures with PBEsol, and then, with r²SCAN, the best at each charge that the defect held. A relaxation stops, often at its first step in the second functional, once it is predicted to gain under 4 meV more in the first or 8 meV in the second, and that gain is counted. One that runs out of steps may have up to 50 meV left. The size correction (after Kumagai and Oba) uses a static permittivity of 14.2 to 20.0 by axis.", "Only the nearest neighbours are listed, so longer bonds may be left out.", "The remaining notes are on the crystal's structure and ground state.", "The gap of an oxide of Zn, Cd, In or tetravalent Sn in r²SCAN is often half the real one."], "caution": "Some of these results are doubtful; see the notes after them.", "structure": {"cell": {"a": 5.939, "b": 15.535, "c": 6.136}, "sites": [["Ba", "8h", 0, 0.1191, 0.5057], ["In", "4a", 0, 0, 0], ["Ga", "4e", 0, 0.25, 0.0651], ["O", "4c", 0.25, 0.25, 0.25], ["O", "8g", 0.25, 0.0113, 0.25], ["O", "8h", 0, 0.1459, 0.9296]], "relaxed_in": "r²SCAN", "starting_structure": "a calculated one from the Materials Project"}, "values": {"host_band_gap_eV": 2.91, "stable_charges": [1, 0], "transition_levels": [{"charges": "+1/0", "above_valence_band_eV": 2.89, "below_conduction_band_eV": 0.01, "kind": "shallow donor"}]}, "ground_state": {"method": "r²SCAN", "program": "our DFT code", "energy_above_hull_meV_per_atom": 0, "magnetic_order": "none"}, "notes_on_the_results": {"notes": ["VASP then ran HSE06 on two of the defect's structures and on the perfect cell, with the atoms held. Those are the states that were stable in r²SCAN or might become so, and the hybrid hasn't tested any other charge. The valence-band top is the perfect cell's highest level, moved by r²SCAN's step from its k-point to the true top, and the gap of 2.9 eV is HSE06's by our DFT code.", "As the Fermi level rises through the gap, the defect's charge goes from +1 to 0. (+1/0) is shallow: no deeper state of its electron was found, and a hydrogen-like model with a calculated band mass of 0.29 free-electron masses binds it by roughly 0.015 eV. No negative state was found to be stable in the gap.", "Counting from the valence-band top, the study from r²SCAN's energies, in the same gap, has (+1/0) shallow, about 0.015 eV from the conduction-band bottom by a hydrogen-like model.", "At a charge of +1, it has 6 O at 2.06 to 2.19 Å, where In had 6 O at 2.14 to 2.31 Å.", "In HSE06 some of the charge is in a band at a charge of 0, so that state is left out.", "At a charge of −1 the extra electrons spread widely from each of the search's usual starting structures that settled in PBEsol, whose conduction band lies too low. So four distorted starting structures were relaxed again at a k-point where that band lies 0.89 eV higher. The lowest structure that kept those electrons localised was relaxed in r²SCAN at the usual k-point, and kept them there too.", "These further numbers aren't settled. A state at a charge of 0 isn't counted, since some of the charge is in a band. If it is counted, then by HSE06's own states, at +1 and 0, (+1/0) lies 0.23 eV inside the conduction band. The energy of so spread an electron depends on the cell. At its one k-point, the perfect crystal's lowest empty level lies 0.60 eV above the conduction-band bottom, and the electron gains up to 0.09 eV by exchange with itself.", "A shallow level's depth isn't the hybrid's own, since the model takes its mass and permittivity from the study in r²SCAN. HSE06 often makes so wide a gap too narrow, by a few tenths of an eV or, in the widest, by over 2 eV, so levels may lie further from one edge or both than is given, and one just inside the true gap may be missed.", "The remaining notes are on the crystal's structure and ground state.", "The crystal's relaxation began in space group Ima2 with 18 atoms in the primitive cell, and ended within 0.03 Å of the higher symmetry of space group Imma."]}, "run_times": {"this_property": ["Our DFT code, r²SCAN single point, 2 runs (18 atoms): 20 s (32 k-points) and 43 s (144 k-points) on 4 vCPUs (AMD EPYC).", "Our DFT code, HSE06 single point (18 atoms, 32 k-points): 62 s on 16 vCPUs (AMD EPYC).", "Our DFT code, r²SCAN single point with band energies (18 atoms, 64 k-points, bands at 4 k-points): 27 s on 4 vCPUs (AMD EPYC).", "Our DFT code, r²SCAN DFPT Γ-point phonons, permittivity and Born charges with their ground state (18 atoms, 64 k-points, further k-points of its own for the field's response): 2.1 min on 16 vCPUs (Intel Xeon).", "pydefect, finite-size charge corrections, 14 runs: 2 to 3 s each on 4 vCPUs (AMD EPYC), summing to 38 s.", "Its runs, timed or not, include those on the perfect crystal, and the semilocal search for the defect's structures."]}}